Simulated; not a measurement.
{"formula": "ZnV3O7", "space_group": "P-1", "property": "core-level shift in X-ray photoemission", "of": {"line": "Zn 2p", "reference": "zinc, in space group 194"}, "method": {"name": "r²SCAN without a U or spin–orbit coupling, with a core electron taken out of one atom in a supercell of 88 atoms, and the valence electrons relaxed (ΔSCF). Our own script subtracts the reference crystal's result", "program": "VASP 6.6.1, with our DFT code and pydefect 0.10.1 for a charged supercell's images", "known_error": "Our only tests on magnets were ten lines of Fe, Co, Ni, NiO, Co₃Sn₂S₂, CuBi₂O₄ and VN (to which r²SCAN gives moments), of which divalent Cu's lay 1.5 eV below the measured one, and the others from 0.7 below to 0.4 above, while in ionic oxides without moments most lines were about 1 eV too high."}, "notes": ["The hole leaves the supercell charged. The screening part includes a correction of +0.34 eV for its periodic images, with the electrons' permittivity of 3.8 to 8.2 that our DFT code gives in PBEsol+U.", "Counted from the valence band's top, as the known error's measurements of such crystals are too, a shift tells as much of that top as of the atom's charge. Counted from the Fermi level, as most spectra are, the line would lie higher by up to that top's real distance from the conduction band. The top is r²SCAN's, whose error differs between kinds of state, so a small shift between two crystals with unlike tops may be the functional's.", "A positive shift is a higher binding energy than the reference's. The initial-state part is from the level's depth in the ground state, and the screening part is positive where the hole is screened less well than in the reference. Satellites, vibrations and surfaces are left out.", "The level's depth is from the crystal's own cell, and the screening part from two runs of the supercell with the same settings, with the hole and without. There the hole's atom is a species of its own, and the others may have softer PAW files.", "The reference was calculated at its measured structure.", "The remaining notes are on the crystal's structure and ground state.", "r²SCAN+U can choose the wrong magnetic order, or give one to a crystal that really has none.", "A U can give moments to a compound with one d electron that really has none, as it does the metal SrVO₃, and VO₂, whose ions really pair."], "caution": "Some of these results are doubtful; see the notes after them.", "values": {"binding_energy_shift_eV": null, "counted_from": "the valence band's top", "reference_counted_from": "the Fermi level"}, "structure": {"cell": {"a": 6.516, "b": 6.592, "c": 6.627, "alpha": 71.08, "beta": 71.4, "gamma": 72.09}, "sites": [["Zn", "2i", 0.1457, 0.127, 0.1158], ["V", "2i", 0.1234, 0.2755, 0.5758], ["V", "2i", 0.2791, 0.5852, 0.1289], ["V", "2i", 0.4236, 0.8543, 0.7079], ["O", "2i", 0.011, 0.3271, 0.8739], ["O", "2i", 0.117, 0.9879, 0.6752], ["O", "2i", 0.1685, 0.5805, 0.4439], ["O", "2i", 0.2568, 0.2632, 0.2614], ["O", "2i", 0.3343, 0.877, 0.0004], ["O", "2i", 0.4151, 0.5501, 0.8365], ["O", "2i", 0.4458, 0.1655, 0.5775]], "relaxed_in": "r²SCAN+U (U = 1 eV on V)", "starting_structure": "a guess, made by putting other elements into another crystal's structure, and relaxing or resizing it with learned potentials"}, "ground_state": {"method": "r²SCAN+U", "program": "our DFT code", "energy_above_hull_meV_per_atom": 89, "magnetic_order": "ferrimagnetic"}, "notes_on_the_results": {"notes": ["Without any hole, VASP's electrons ended with other moments or a much narrower gap, and so not in the crystal's own state. These numbers are that other state's, and aren't counted as this crystal's values.", "These are the figures that aren't counted. Zn: 1020.86 eV, which is 0.94 lower than in zinc: −2.39 from the level's depth in the ground state, and +1.45 from the screening of the hole.", "The spins were started in the crystal's ferrimagnetic order, but without its U. The reference, zinc, is calculated with no moments allowed, so any shift includes what the moments themselves do.", "The remaining notes are on the crystal's structure and ground state.", "The crystal's relaxation began in space group R-3 with 22 atoms in the primitive cell, and didn't keep that symmetry."]}, "run_times": {"this_property": ["Our DFT code, PBEsol+U DFPT permittivity and Born charges with their ground state (22 atoms, 150 k-points, further k-points of its own for the field's response, spin-polarised): 2.1 min on 16 vCPUs (AMD EPYC).", "pydefect, image-charge correction: 2 s on 4 vCPUs (AMD EPYC).", "Its runs, timed or not, include those on its reference."]}}